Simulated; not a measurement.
{"formula": "CePdTl", "space_group": "P-62m", "property": "magnetic ground state among collinear orders", "method": {"name": "r²SCAN", "program": "dft", "known_error": "On compounds of Ce, Yb and the actinides in our tests, it told rightly whether a magnet has a net moment or is an antiferromagnet in 29 of 41, and gave moments to 30 of 43 that have no magnetic order."}, "notes": ["The moments are spins alone, and a site's is that within a sphere whose radius is about 0.4 of its atom's shortest bond.", "The values with spin–orbit coupling rest on a further run, with no atom moved and the spins started along c. All the others leave it out. A small change in Ce's spin doesn't show that the coupling matters little.", "r²SCAN leaves the 4f electron of trivalent Ce at the Fermi level, which can make an insulator a metal. A partly filled 4f shell has several states in r²SCAN, and a calculation can end in one that is up to 0.1 eV per atom above the lowest.", "r²SCAN can give a metal moments that are too large, or that the real one lacks, and can choose the wrong order.", "The moment on Ce is the spin alone, without the orbital moment, which opposes the spin and is usually larger."], "caution": "Some of these results are doubtful; see the notes after them.", "structure": {"cell": {"a": 7.914, "c": 3.966}, "sites": [["Ce", "3f", 0.4079, 0, 0], ["Pd", "1a", 0, 0, 0], ["Pd", "2d", "1/3", "2/3", 0.5], ["Tl", "3g", 0.7401, 0, 0.5]], "relaxed_in": "r²SCAN", "starting_structure": "a measured one from the Crystallography Open Database"}, "values": {"magnetic_order": "antiferromagnetic", "kind_of_order_is_decided_in_this_method": false, "net_moment_μB_per_formula_unit": 0.0, "site_moments_μB": {"Ce": [0.98, -0.98]}, "with_spin_orbit": {"sizes_of_spin_moments_μB": {"Ce": 0.87}}, "without_it_on_the_same_k_points": {"sizes_of_spin_moments_μB": {"Ce": 0.98}}, "list_of_orders": [{"order": "the ground state's order (spins opposed in all of the Ce–Ce pairs at 3.97 Å, none at 4.15 Å and none at 5.59 Å)", "energy_meV_per_magnetic_atom": -1.1}, {"order": "spins opposed in all of the Ce–Ce pairs at 3.97 Å, 2/3 at 4.15 Å and 2/3 at 5.59 Å", "energy_meV_per_magnetic_atom": -0.9}, {"order": "parallel spins", "energy_meV_per_magnetic_atom": 0}, {"order": "spins opposed in none of the Ce–Ce pairs at 3.97 Å, 1/3 at 4.15 Å and 2/3 at 5.59 Å", "energy_meV_per_magnetic_atom": 0.6}]}, "ground_state": {"method": "r²SCAN", "program": "dft", "energy_above_hull_meV_per_atom": 0}, "notes_on_the_results": {"notes": ["By their coarse meshes of k-points, the list's energies can be several meV off.", "Learned potentials relaxed some other structures of this formula and put them higher, and DFT didn't calculate them, so one may still be lower.", "The magnetic order is undecided, since the lowest states are too close to rank with confidence. One of them has a net moment of 1.1 μB per formula unit, and the values are for another. Spins are opposed in all of the Ce–Ce pairs at 3.97 Å and in none at 4.15 Å. The spins form alternating (001) layers, 4.0 Å apart.", "This is the lowest state found from eight collinear starts. The list's distances and energies, per Ce, are from rougher runs with fewer k-points, on the structure relaxed from parallel spins. With the full k-points, and relaxed only where that promised a gain, this state lies 1.5 meV per Ce below parallel spins. Relaxing this order promised next to no gain, so its structure is the one to which the parallel start relaxed. The list leaves out further states, from +0.7 up.", "Spin–orbit coupling takes the ground state's density of states at the Fermi level from 0.86 to 1.25 per eV per atom. So large a change may come from a sharp peak, and is then unreliable."]}}